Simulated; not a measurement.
{"material": "A free film of polar orthorhombic (Pca2₁) Hf0.5Zr0.5O2 with (001) faces, 6 layers of cations thick, in a 1×2 cell, at its crystal's own lattice, with 1 × (OH⁻ added on the polarisation's positive face and H⁺ added on its negative one) in the cell", "series": ["A free film of polar orthorhombic (Pca2₁) Hf0.5Zr0.5O2 with (001) faces, 6 layers of cations thick, in a 1×2 cell, at its crystal's own lattice. What changes is what cancels the polarisation's bound charge.", "A free film of polar orthorhombic (Pca2₁) Hf0.5Zr0.5O2 with (001) faces, 6 layers of cations thick, in a 1×2 cell, at its crystal's own lattice, with n × (OH⁻ added on the polarisation's positive face and H⁺ added on its negative one) in the cell. What changes is the number n.", "A free film of a compound in the phase polar orthorhombic (Pca2₁) with (001) faces, 6 layers of cations thick, in a 1×2 cell, at its crystal's own lattice, with 1 × (OH⁻ added on the polarisation's positive face and H⁺ added on its negative one) in the cell. What changes is the compound."], "method": "Plane-wave PAW DFT in VASP 6.6.1, with static nuclei and a 600 eV cutoff, on a neutral periodic film of Zr12Hf12O49H2 with 14 Å of vacuum and a dipole correction. It was cut from the crystal's r²SCAN+rVV10 structure (indexed on a cell of 5.249, 5.038 and 5.061 Å at 90.0°, 90.0° and 90.0°), with a face of 5.038 × 10.498 Å at 90.0°. Hf and Zr fill alternate planes, which cross the film. Energies are on a 2×1 k-mesh that is shifted off Γ. Levels are on a 2×1 one with Γ, which can miss a band's edge, and so are HSE06's energies, as differences from r²SCAN+rVV10's. One-shot HSE06 is HSE06's energy and levels on r²SCAN+rVV10's orbitals, without self-consistency. There is no vibrational energy, substrate or electrode. The learned potential PET-MAD, with an electrostatic term of ours, relaxed 835 arrangements of a face on 1 cut of the crystal, with the inside held, and then 48 whole films. It also relaxed 11 starts made from the forms that like films take at another thickness or strain, in a smaller cell or in a like compound, or from its own with Hf and Zr exchanged. With steps from PET-MAD, r²SCAN+rVV10 relaxed 6 structures, and this is the lowest that keeps the phase. The others ended +0.11, +0.26, +0.40, +0.46 and +0.46 eV from it. No larger cell was searched, and no other phase unless this film or a like one fell into it. Its cations were cut only as they can be in the face's smallest cell. Every atom was free, with no symmetry. The other functionals' values are single points on that structure and on its crystal's. By our own marks, a film keeps its phase if at most a twentieth of its middle layers' bonds break, as few are new, and as vectors they lie within 0.35 Å of the crystal's on average. A bond that moves by over 1.2 Å counts as broken.", "known_errors": ["We have no measured energy for this sort of ending.", "The crystals' ionisation energies in HSE06, one-shot or self-consistent, against 9 from photoemission on oxides and GaN: 7% off on average (our mark is 10%), and 3 are too large in size; the changes between them are 71% off (mark 50%), and 24 of 27 go the right way. This missed our marks.", "A search with twice the effort, from another seed, found a lower form, by over 0.02 J/m², in 3 of 34 films with an ending or moved ions that keep their phase. The largest gain was 0.09 J/m², or 8% of their mean surface energy.", "The records give the forms so found, but a film with no such start may have missed as much.", "With hydrogen on the faces, the levels depend on which of several nearly tied arrangements is lowest. In 33 of our first 94 watered films with several forms, those within 0.1 eV of each other differed by over 0.5 eV in the vacuum's step, and by up to 1.9 eV, or 30% of an ionisation energy.", "In PBEsol, Quantum ESPRESSO's energies for each area differ from VASP's by 1.1% on average, in 82 of our bare films.", "On average over the 306 of our bare Hf0.5Zr0.5O2 films that had both, one-shot HSE06 differs from self-consistent HSE06 by 0.2% in the energy for each area, +0.05 eV (+0.6%) in the ionisation energy and +0.13 eV (+2.4%) in the gap."], "doubts": ["Some of these results are doubtful; see the notes after them."], "thickness_at_the_crystal's_density_nm": 1.52, "r²SCAN+rVV10_phase": "Of the 84 bonds that its middle has as cut, it has broken 2, and it has made 2 new. As vectors they lie 0.26 Å from the crystal's. The coordination there is 6.6. So it keeps its phase.", "energies": {"about": "The film's energy over that of its crystal and the gases, for the area of its two faces, so it's their mean. The cell takes up 1 H2O, as free molecules at 0 K.", "excess_energy_J_per_m2": {"r²SCAN+rVV10": 1.761, "r²SCAN": 1.517, "PBEsol": 1.424, "LDA": 1.629, "one-shot HSE06": 1.397, "HSE06": 1.391, "spread_as_percent_of_the_main_value": 21}, "the_compound's_usual_phase": "monoclinic (P2₁/c)", "the_film's_energy_over_that_phase's_crystal_and_the_gases_meV_per_cation": {"r²SCAN+rVV10": 523.8, "r²SCAN": 472.5, "PBEsol": 447.4, "LDA": 491.9, "one-shot HSE06": 450.9, "HSE06": 449.8}, "its_own_crystal's_part_of_that_meV_per_cation": {"r²SCAN+rVV10": 39.3, "r²SCAN": 55.3, "PBEsol": 55.8, "LDA": 43.9, "one-shot HSE06": 66.7, "HSE06": 67.1}, "energy_of_the_change_from_the_bare_film_eV": {"for": "each pair of charges", "r²SCAN+rVV10": -0.119, "r²SCAN": 0.285, "PBEsol": 0.06, "LDA": -0.677, "one-shot HSE06": 0.56, "HSE06": 0.543, "methods_agree_on_the_sign": "no"}}, "r²SCAN+rVV10_stress": {"about": "The film's stress beyond its crystal's, as the mean of its two faces. It's positive where a face would shrink, and x is along the cell's first axis.", "excess_stress_N_per_m": {"xx": -1.14, "yy": 2.45, "xy": 0.44}}, "r²SCAN+rVV10_polarisation": {"the_crystal's_bound_charge_by_formal_charges": "1.83 e on each face of the cell (55 μC/cm²), positive on the bottom", "opposite_charge_of_the_moved_ions_e": 1, "cations'_mean_shift_against_the_anions_along_x_y_and_the_normal_A": {"in_the_crystal": [0.0, 0.0, -0.289], "in_the_film's_middle": [0.021, -0.015, -0.179]}, "about_that_shift": "The film's is the crystal's, plus the mean change in each middle cation's offset from the centre of the 8 anions that are its nearest in the unstrained crystal.", "that_shift_in_the_middle_along_the_crystal's_as_percent_of_it": 62}, "levels_eV": {"the_top's_vacuum_over_the_bottom's": {"r²SCAN+rVV10": -1.03, "r²SCAN": -1.03, "PBEsol": -0.99, "LDA": -1.0, "HSE06": -1.1}, "about_the_edges": "Against the vacuum beside each face. The film's own edges are its last filled and first empty levels, wherever in the film they lie. The crystal's edges are those of the bulk, placed by the mean potential at the middle layers' cations, so they leave out surface states and confinement.", "the_film's_own_edges": {"r²SCAN+rVV10": {"top": {"ionisation_energy": 6.94, "electron_affinity": 2.95}, "bottom": {"ionisation_energy": 7.97, "electron_affinity": 3.99}, "gap": 3.98}, "one-shot HSE06": {"top": {"ionisation_energy": 7.69, "electron_affinity": 2.49}, "bottom": {"ionisation_energy": 8.72, "electron_affinity": 3.53}, "gap": 5.19}, "HSE06": {"top": {"ionisation_energy": 7.66, "electron_affinity": 2.54}, "bottom": {"ionisation_energy": 8.75, "electron_affinity": 3.64}, "gap": 5.12}}, "the_crystal's_edges": {"r²SCAN+rVV10": {"top": {"ionisation_energy": 7.03, "electron_affinity": 2.45}, "bottom": {"ionisation_energy": 8.07, "electron_affinity": 3.48}, "gap": 4.58}, "one-shot HSE06": {"top": {"ionisation_energy": 7.78, "electron_affinity": 1.95}, "bottom": {"ionisation_energy": 8.82, "electron_affinity": 2.99}, "gap": 5.83}, "HSE06": {"top": {"ionisation_energy": 7.75, "electron_affinity": 2.03}, "bottom": {"ionisation_energy": 8.85, "electron_affinity": 3.12}, "gap": 5.73}}}, "r²SCAN+rVV10_structure": {"about": "Coordinations are Hoppe's effective ones, with their weighted bond lengths. An anion's charge is Bader's, with its hydrogens'. A face's anions are those down to 1.2 Å under its outer layer of cations.", "space_group_within_0.05_A": "P1", "its_cut_leaves_two_like_faces": false, "the_crystal": {"coordination": 6.8, "bond_A": 2.139, "bader_charge_e": 2.67, "anions": ["8 O on 3 cations at 2.11 Å, -1.33 e", "8 O on 4 cations at 2.18 Å, -1.34 e"]}, "layers_of_cations_from_the_top": {"coordination": [5.4, 6.6, 6.7, 6.4, 6.8, 5.2], "bond_A": [2.065, 2.148, 2.147, 2.128, 2.136, 2.075], "bader_charge_e": [2.6, 2.67, 2.68, 2.66, 2.66, 2.61]}, "spacings_between_them_A": [2.533, 2.581, 2.543, 2.566, 2.481], "their_changes_from_the_crystal's_percent": [0.1, 2.0, 0.5, 1.4, -2.0], "each_face's_anions_and_any_foreign_ones_inside": {"top": ["3 O on 2 cations at 1.98 Å, -1.24 e", "2 O on 3 cations at 2.13 Å, -1.34 e", "1 O on 4 cations at 2.24 Å, -1.37 e", "1 OH on 2 cations at 2.19 Å, -0.70 e"], "bottom": ["4 O on 2 cations at 1.98 Å, -1.25 e", "1 O on 3 cations at 2.11 Å, -1.34 e", "2 O on 4 cations at 2.26 Å, -1.38 e", "1 OH on 2 cations at 2.16 Å, -0.66 e"]}, "cell_A": [[5.038, 0.0, 0.0], [-0.003, 10.498, 0.0], [0.0, 0.0, 30.1]], "fractional_positions": {"H": "0.4407 0.1148 0.7681; 0.6540 0.9680 0.2319", "O": "0.5810 0.5814 0.7416; 0.5519 0.8668 0.7382; 0.4445 0.1304 0.7366; 0.0141 0.3630 0.7364; 0.0814 0.6097 0.6817; 0.8928 0.1488 0.6754; 0.5067 0.3653 0.6676; 0.9382 0.8992 0.6570; 0.5761 0.6140 0.6565; 0.4441 0.8509 0.6549; 0.4141 0.1060 0.6516; 0.0108 0.3730 0.6469; 0.9456 0.5778 0.5899; 0.9227 0.0848 0.5858; 0.0525 0.8203 0.5809; 0.4513 0.3948 0.5772; 0.4650 0.6438 0.5739; 0.5293 0.8940 0.5721; 0.4471 0.1444 0.5681; 0.9197 0.3311 0.5641; 0.9245 0.6697 0.5060; 0.0529 0.9285 0.5042; 0.9451 0.1687 0.4967; 0.0424 0.4356 0.4932; 0.4585 0.6055 0.4883; 0.5314 0.8643 0.4876; 0.5305 0.3582 0.4854; 0.4624 0.1105 0.4841; 0.0808 0.8024 0.4278; 0.9128 0.0496 0.4186; 0.0809 0.3107 0.4173; 0.5305 0.6215 0.4058; 0.5199 0.8729 0.4026; 0.4507 0.1203 0.3997; 0.0302 0.5764 0.3975; 0.5521 0.3736 0.3962; 0.9402 0.1556 0.3407; 0.0238 0.8946 0.3401; 0.0164 0.3849 0.3299; 0.4369 0.6120 0.3252; 0.5012 0.8529 0.3191; 0.4568 0.1100 0.3120; 0.5053 0.3695 0.3067; 0.9327 0.6149 0.3049; 0.9399 0.0856 0.2551; 0.0092 0.8127 0.2524; 0.0119 0.3664 0.2449; 0.4623 0.5991 0.2386; 0.5046 0.9097 0.2353", "Zr": "0.3939 0.7134 0.7091; 0.2054 0.2504 0.6961; 0.7165 0.2434 0.6141; 0.7341 0.7555 0.6125; 0.2632 0.7568 0.5269; 0.2417 0.2691 0.5264; 0.7323 0.7333 0.4502; 0.7407 0.2249 0.4412; 0.2580 0.7465 0.3672; 0.2825 0.2537 0.3570; 0.8142 0.2474 0.2831; 0.6637 0.7348 0.2695", "Hf": "0.7969 0.4794 0.6994; 0.6501 0.9923 0.6912; 0.2707 0.5131 0.6218; 0.2202 0.9773 0.6108; 0.7467 0.4990 0.5350; 0.7204 0.0217 0.5280; 0.2488 0.9819 0.4455; 0.2860 0.4765 0.4415; 0.6985 0.0014 0.3580; 0.7373 0.5104 0.3552; 0.1969 0.9583 0.2780; 0.2249 0.4971 0.2772"}}, "notes_on_the_results": {"doubts": ["By formal charges, the crystal's polarisation and any moved ions leave over 11 μC/cm² on each face. So its energy and stress include those of the field and the changed polarisation throughout it, and aren't its faces' own.", "The bare film leaves this phase, so the energy of the change from it includes that, and is only rough. "]}, "run_times": ["a crystal's r²SCAN+rVV10 relaxation in VASP, with steps from PET-MAD, 6 runs (12 to 24 atoms): 219 to 776 s each on 16 vCPUs (AMD EPYC, Intel Xeon).", "a search of the faces with the learned potential PET-MAD, 5 runs (36 to 75 atoms): 232 to 822 s each on 16 vCPUs (AMD EPYC).", "a film's r²SCAN+rVV10 relaxation in VASP, with steps from PET-MAD, 16 runs (36 to 75 atoms): 726 to 4,136 s each on 16 vCPUs (AMD EPYC, Intel Xeon).", "relaxations with the learned potential PET-MAD, 5 runs (36 to 75 atoms): 74 to 94 s each on 8 vCPUs (AMD EPYC, Intel Xeon).", "a film's single points in VASP, in r²SCAN+rVV10, r²SCAN, PBEsol and the LDA, with Bader's charges by critic2, 2 runs (36 to 75 atoms): 469 to 1,994 s each on 16 vCPUs (AMD EPYC, Intel Xeon).", "a film's one-shot HSE06 single point in VASP, after one in r²SCAN+rVV10, 2 runs (36 to 75 atoms): 390 to 958 s each on 16 vCPUs (AMD EPYC, Intel Xeon).", "a film's HSE06 single point in VASP, after one in r²SCAN+rVV10, 2 runs (36 to 75 atoms): 2,094 to 3,483 s each on 32 vCPUs (AMD EPYC).", "a crystal's single points in VASP, in r²SCAN+rVV10, r²SCAN, PBEsol and the LDA, with Bader's charges by critic2, 2 runs (12 to 24 atoms): 192 to 470 s each on 8 vCPUs (AMD EPYC).", "a crystal's one-shot HSE06 single point in VASP, after one in r²SCAN+rVV10 (24 atoms): 182 s on 16 vCPUs (AMD EPYC).", "a crystal's HSE06 single point in VASP, after one in r²SCAN+rVV10, 3 runs (12 to 24 atoms): 653 to 1,308 s each on 32 vCPUs (AMD EPYC, Intel Xeon).", "a crystal's single points in VASP, in r²SCAN+rVV10, r²SCAN, PBEsol and the LDA, with Bader's charges by critic2, 2 runs (12 atoms): 215 to 322 s each on 16 vCPUs (AMD EPYC).", "a crystal's one-shot HSE06 single point in VASP, after one in r²SCAN+rVV10, 3 runs (12 atoms): 125 to 210 s each on 8 vCPUs (AMD EPYC).", "a crystal's HSE06 single point in VASP, after one in r²SCAN+rVV10 (12 atoms): 576 s on 16 vCPUs (Intel Xeon).", "a molecule's r²SCAN+rVV10 relaxation in VASP, and its single points in the other functionals (3 atoms): 457 s on 16 vCPUs (AMD EPYC)."]}